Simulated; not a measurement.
{"formula": "AgTaO(SeO3)2", "space_group": "Cmcm", "property": "effective masses", "method": {"name": "r²SCAN+rVV10 without spin–orbit coupling or phonons, as the bare bands' conductivity masses, averaged over each edge's carriers at 300 K", "program": "The DFT code and BoltzTraP2 26.3.1", "known_error": "We have no test on bands as narrow as its holes', whose masses depend strongly on the functional, and whose real carriers often hop as small polarons, while in our tests the electrons' masses of 12 semiconductors were 8% off HSE06's."}, "notes": ["The layers lie in the bc plane.", "A carrier's mass is the harmonic mean over directions.", "The distance to the next band is the least at one k-point, among the states within 0.1 eV of the edge.", "Spin–orbit coupling on its heavy atoms can change the masses markedly.", "Values are capped at 50 mₑ. A heavier mass is only rough, and the interpolation's noise can make it far too light.", "Coordinates of k are in the reciprocal axes of the conventional cell.", "The remaining notes are on the crystal's structure and ground state.", "r²SCAN+rVV10 puts Cu's and Ag's filled d levels too high, so such a compound's gap is typically 0.8 to 1.5 eV too narrow, and can close.", "With spin–orbit coupling a gap in r²SCAN+rVV10 is usually too narrow, so it needn't be nearer the real one than the gap without."], "structure": {"cell": {"a": 10.675, "b": 7.766, "c": 7.28}, "sites": [["Ag", "4a", 0, 0, 0], ["Ta", "4b", 0, 0.5, 0], ["Se", "8g", 0.2128, 0.2368, 0.25], ["O", "4c", 0, 0.5838, 0.25], ["O", "8g", 0.1469, 0.0425, 0.25], ["O", "16h", 0.1317, 0.3291, 0.0656]], "relaxed_in": "r²SCAN+rVV10", "starting_structure": "a measured one from the Crystallography Open Database"}, "values": {"electron_mass_mₑ": 1.4, "electron_masses_by_direction_mₑ": {"along c": 0.61, "along a": 3.5, "along b": 3.7}, "electron_mass_within_layers_mₑ": 1.1, "electron_density_of_states_mass_mₑ": 3.3, "effective_density_of_conduction_states_at_300_K_per_cm3": 1.5e+20, "conduction_bottom_at": "zone-boundary point k = (0.5, 0.5, 0)", "distance_to_the_next_conduction_band_eV": 0.0, "hole_mass_mₑ": 7.1, "hole_masses_by_direction_mₑ": {"along b": 4.6, "along c": 5.2, "along a": "over 50"}, "hole_mass_within_layers_mₑ": 4.9, "hole_density_of_states_mass_mₑ": 9.9, "effective_density_of_valence_states_at_300_K_per_cm3": 7.9e+20, "valence_top_at": "zone-boundary point k = (0.5, 0.5, 0)", "distance_to_the_next_valence_band_eV": 0.0}, "ground_state": {"method": "r²SCAN+rVV10", "program": "dft", "energy_above_hull_meV_per_atom": 0, "magnetic_order": "none"}, "notes_on_the_results": {"notes": ["Holes, whose edge lies at the zone-boundary point k = (0.5, 0.5, 0): 4.63 mₑ along b, 5.15 along c and 93 along a, with a harmonic mean of 7.13. Within the layers the mass runs from 4.63 mₑ along b to 5.15 along c, with a harmonic mean of 4.88. Their density-of-states mass, with all bands and valleys, is 9.94 mₑ. At the edge's own wavevector, the next band lies 0.12 eV lower. Among the states within 0.1 eV of the edge, that vertical distance falls to zero."]}, "run_times": {"this_property": ["r²SCAN+rVV10 single point with band energies, 5 runs (22 atoms, 36 k-points): from 7 s (bands at 42 k-points) to 25 s (bands at 320 k-points) on 16 vCPUs (AMD EPYC), summing to 1.7 min.", "BoltzTraP2, band interpolation and Boltzmann transport (22 atoms, 5 bands, 501 irreducible k-points): 4 s on 4 vCPUs (AMD EPYC).", "Together these used 27 vCPU-minutes."]}}